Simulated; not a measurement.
{"formula": "Y2ScAl", "space_group": "P4mm", "property": "magnetic ground state among collinear orders", "method": {"name": "r²SCAN", "program": "dft", "known_error": "On metals with no moment on V to Ni or in an f shell in our tests, it told rightly whether a magnet has a net moment or is an antiferromagnet in 4 of 7, gave moments to 7 of 18 that have no magnetic order, and made weak magnets' moments several times too large. Its competing phases and elements may have used any of our builds. Put on one zero, their energies agreed within 0.13 meV per atom in nine of ten, but about one magnetic run in fifty ended in another state."}, "notes": ["The moments are spins alone, and a site's is that within a sphere whose radius is about 0.4 of its atom's shortest bond.", "A label such as Y1 counts that element's sites, in the structure's order.", "r²SCAN can give a metal moments that are too large, or that the real one lacks, and can choose the wrong order."], "caution": "Some of these results are doubtful; see the notes after them.", "structure": {"cell": {"a": 3.483, "c": 8.693}, "sites": [["Y", "1a", 0, 0, 0], ["Y", "1b", 0.5, 0.5, 0.3119], ["Sc", "1a", 0, 0, 0.5846], ["Al", "1b", 0.5, 0.5, 0.7747]], "relaxed_in": "r²SCAN", "starting_structure": "a calculated one from the Alexandria database"}, "values": {"magnetic_order": "antiferromagnetic", "kind_of_order_is_decided_in_this_method": true, "net_moment_μB_per_formula_unit": 0.0, "site_moments_μB": {"Y1": [0.13, -0.13], "Y2": [0.05, -0.05], "Sc": [0.2, -0.2]}, "list_of_orders": [{"order": "the ground state's order (spins opposed in half of the Sc–Sc pairs at 3.50 Å)", "energy_meV_per_magnetic_atom": -8.3}, {"order": "spins opposed in none of the Y2–Y2 pairs at 3.50 Å, none of the Sc–Sc pairs at 3.50 Å and all of the Sc–Y2 pairs at 6.81 Å (0.3 μB on Y)", "energy_meV_per_magnetic_atom": -3.4}, {"order": "parallel spins (0.3 μB on Y)", "energy_meV_per_magnetic_atom": 0}]}, "ground_state": {"method": "r²SCAN", "program": "dft", "energy_above_hull_meV_per_atom": 66}, "notes_on_the_results": {"notes": ["By their coarse meshes of k-points, the list's energies can be several meV off.", "Another structure of this formula, one from Alexandria in space group Imm2, lies 24 meV per atom below the crystal.", "Spins are opposed in half of the Sc–Sc pairs at 3.48 Å and in half of the Y1–Y1 pairs at 3.48 Å. The spins form alternating (100) layers, 3.5 Å apart.", "This is the lowest state found from eight collinear starts. The list's distances and energies, per magnetic atom, are from rougher runs with fewer k-points, on the structure relaxed from parallel spins. With the two compared states relaxed and with the full k-points, this state lies 12.6 meV per magnetic atom below parallel spins. The list leaves out further states, from +12.6 up. The atoms that count as magnetic here are half of the Y and all of the Sc."]}}